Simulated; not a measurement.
{"formula": "URhAl", "space_group": "P-62m", "property": "optical response and colour of a metal", "method": {"name": "r²SCAN", "program": "dft", "known_error": "In our tests on 21 metals, its reflectance near 633 nm missed the measured one by 4 percentage points in the median, but by 19 to 28 in copper, TiN and AuAl₂, and in an earlier test by 38 in VN."}, "notes": ["The spectrum is that of independent particles, without local fields or spin–orbit coupling. The free electrons' damping isn't calculated, but taken as 0.1 eV. The transitions between bands are smeared by 0.1 eV, and their lifetimes, which would smooth peaks and dips, are left out.", "A reflectance is a flat surface's at normal incidence, and the colour is that of its mirror reflection in daylight. They and ε are means over polarisations. The film is free-standing and has that mean ε, and the sunlight is AM1.5G. The sphere is far smaller than the wavelength, and a value for a range is a mean over photon energy. The dip is the lowest clear local minimum from 390 to 750 nm, and its place is only rough.", "These are the figures of the magnetic order that is given, and can change much with that order. The plasma energy and colour can be far off if the moments are false. Correlation, which makes the electrons of a narrow f band heavier, is left out, so the real plasma energies are probably lower. Its magnetic order, with its orbitals, has less symmetry than the structure, and so adds to any difference between polarisations. Domains, or warmth, would average that part out. r²SCAN misplaces the f levels of uranium, so the transitions from or to them are unreliable.", "The lowest plasmon is taken as the first energy at which ε₁ rises through zero with an ε₂ under 2, or under 5 if that zero is sharp. The strongest peak of energy loss can lie far higher. Over 8 eV ε₁ often grazes zero, so the plasmon can be many eV wide, and another zero could have counted. Its energy hasn't been tested against measurement.", "The remaining notes are on the crystal's structure and ground state.", "A partly filled 5f shell has several states in r²SCAN, and a calculation can end in one that is up to 0.1 eV per atom above the lowest, with another gap and another ranking of the magnetic orders. In our tests, r²SCAN's volumes for metals with moments on uranium ran from 4% too small to 7% too large.", "DFT can miss strong correlation in the 5f bands of uranium, so the real states at the Fermi level may be quite different.", "r²SCAN can give a metal moments that are too large, or that the real one lacks, and can choose the wrong order."], "caution": "The crystal's structure or ground state is in some doubt; see the notes after the results.", "structure": {"cell": {"a": 6.919, "c": 4.102}, "sites": [["U", "3f", 0.4237, 0, 0], ["Rh", "1a", 0, 0, 0], ["Rh", "2d", "1/3", "2/3", 0.5], ["Al", "3g", 0.7676, 0, 0.5]], "relaxed_in": "r²SCAN", "starting_structure": "a measured one from the Crystallography Open Database"}, "values": {"unscreened_plasma_energy_of_free_electrons_eV": 1.32, "polarisation_of_plasmon_and_onset": "across c", "lowest_plasmon_eV": 15.1, "interband_onset_eV": null, "reflectance_percent": {"450 nm": 47, "550 nm": 55, "633 nm": 56, "650 nm": 57}, "permittivity_at_633_nm": {"ε1": 1.4, "ε2": 25}, "dip_in_reflectance": {"wavelength_nm": 440, "reflectance_percent": 46}, "interband_ε2": {"0.5 eV": 64, "0.75 eV": 56, "1 eV": 45, "1.25 eV": 35, "1.5 eV": 30, "2 eV": 25, "3 eV": 16, "5 eV": 11}, "colour_CIELAB": {"L*": 79, "a*": -1, "b*": 7, "C*": 7}, "sunlight_absorbed_by_an_opaque_piece_percent": 43, "daylight_through_a_10_nm_film_percent": 21, "width_of_hyperbolic_range_eV": null, "absorption_of_a_small_sphere_in_water_um2_per_um3": {"400 to 700 nm": 13, "700 to 1350 nm": 4.0}, "mean_interband_ε2_from_800_to_2500_nm": 45}, "ground_state": {"method": "r²SCAN", "program": "dft", "energy_above_hull_meV_per_atom": 85, "magnetic_order": "antiferromagnetic"}, "notes_on_the_results": {"notes": ["The free electrons' plasma energy is 1.32 eV (1.4 across c and 1.1 along c). The plasmon is given for light polarised across c, where the crystal conducts best. That polarisation's ε₁ first rises through zero at 2.36 eV, but with an ε₂ of 18 that is too damped to count as a plasmon. The lowest zero that is sharp, or has little loss, is the plasmon at 15.10 eV.", "For light polarised across c, the ε₂ of the transitions between bands is already over 1 at 0.3 eV, the lowest energy that is looked at, so no onset is given. A clear window, in which it stays under 1 just above the plasmon, is looked for only where the plasmon lies under 5 eV.", "At 633 nm, by axis, ε is 1.6 + 26i across c and 1.0 + 23i along c. Depending on the polarisation, it reflects 57% across c and 55% along c, a contrast of 3 points by the unrounded values.", "The absorption of a small sphere of it in water has no strong, clear peak between 0.5 and 5 eV, but rises to 50 μm² per μm³ by 5 eV. The sphere's plasmon needs ε₁ near −3.5 and a small ε₂.", "From 3.82 eV to 4.44 eV, ε₁ is negative for one polarisation and positive for another, and that is the widest of several such stretches. But to count as hyperbolic it has to be larger in size than ε₂ in both, and no such range is 0.05 eV wide. Within that stretch it comes nearest at 4.20 eV, where ε is −1.9 + 14i across c and 1.3 + 13i along c.", "The order of its spins splits polarisations that the structure makes alike, so its contrast between polarisations and any hyperbolic range may owe something to that order, and aren't given as values.", "The remaining notes are on the crystal's structure and ground state.", "The ground state's moments on uranium are the spins alone, without the orbital moments that spin–orbit coupling brings. The real moments on uranium, and their order, may be quite different, and in many such metals they vanish.", "In its magnetic order, a distortion strains the crystal by up to 0.3% and shifts atoms by up to 0.02 Å, which is averaged out in the structure that is given."]}, "run_times": {"this_property": ["r²SCAN single point with independent-particle optics (18 atoms, 384 k-points, 201 empty bands, spin-polarised): 2.6 h on 16 vCPUs (AMD EPYC)."]}}